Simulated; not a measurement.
{"material": "amorphous SiO₂/largely crystalline HfO₂ with an oxide layer of 75% Tb and 25% P", "family": "dipole layers between amorphous silica and largely crystalline hafnia", "design": {"dopant": "Tb", "codopant": "P", "share": 25}, "added_cations_1e14_per_cm2": {"P": 1.81, "Tb": 5.44}, "method": "Learned potentials made this structure. NEP89 quenched the two films, and PET-MAD relaxed them, and then, with every mass set to 25 u, melted the middle of the stack at 5000 K, held it at 3200 K for 4.5 ps, cooled it to 1400 K in 9 ps and then to 100 K, and relaxed it. r²SCAN in our DFT code at 500 eV (PAW, Γ point, dipole correction) then relaxed it for up to 12 steps, towards 0.12 eV/Å. Atoms tagged 0 stayed where the potentials put them, and those tagged 2 moved as one body. The undoped stacks' and crystalline oxides' values were calculated beforehand in our DFT code, with the same PAW files. A threshold shift is the vacuum step of a blank, which is the same stack with a layer of HfO₂, less this stack's. The learned potential is poor for open 4f shells, so it melted Y in place of Tb, and only the DFT relaxation tells the two apart. There Tb is trivalent, with its 4f electrons held in the core, so their levels are left out of the gap. In trials with P alone, no chain of bonds joined the silica to the hafnia in 3 of 16 cells. The shift of such a cell is that of two separate faces with the oxide between them, and not of a bonded gate stack.", "check_against_measurements": "This method missed its check: for six elements, differences between mean shifts were 0.32 V off, where 0.25 was allowed and predicting no change gives 0.44. That supports a large change's direction, and not its size. The other quantities are unchecked. No measured shift was compared for P. No measured shift was compared for Tb.", "limits": "There is no silicon channel, gate metal or fixed charge, and the layer was put at the interface by hand. The potentials have no explicit long-range electrostatics. PET-MAD's energies favour large dipoles more than r²SCAN's do, so it probably exaggerates differences between layers. The slab's free faces can set its gap. The melt's height is fixed by an assumed volume for each oxide, which the added thickness mostly repeats.", "note": "This is one small glass. Its step scatters from glass to glass by 0.6 to 1.2 V, depending on the layer, so only the mean of many is a prediction. A state's shares are as our DFT code divides it among the atoms, and another division would give other shares.", "caution": "Some of these results are doubtful; see the notes after them.", "zero_of_the_shifts": "The blank only adds HfO₂ to HfO₂, which should shift nothing, yet its vacuum step lies 0.26 ± 0.05 V from that of the stack with no layer, for an unknown cause. So the zero of these shifts is unsure by about that much, and those from the blank were mostly more negative than the measured ones.", "threshold_shift_of_all_cells_V": {"mean": -0.314, "standard_error": 0.079, "cells": 126, "mean_from_the_stack_with_no_layer": -0.048}, "r2SCAN": {"vacuum_step_hafnia_less_silica_eV": -0.119, "slab_gap_eV": 3.928, "highest_filled_state_shares": {"O": 0.95, "Si": 0.0, "Hf": 0.05, "Tb": 0.0, "P": 0.0}, "lowest_empty_state_shares": {"O": 0.58, "Si": 0.04, "Hf": 0.2, "Tb": 0.17, "P": 0.01}, "threshold_shift_V": -1.111, "largest_force_left_eV_per_angstrom": 0.103, "dopants": {"P": {"effective_coordination_number": 3.95, "oxygen_bond_angstrom": 1.533, "share_of_its_oxygens_on_Si": 0.25, "share_of_its_oxygens_on_Hf": 0.25}, "Tb": {"effective_coordination_number": 5.29, "oxygen_bond_angstrom": 2.266, "share_of_its_oxygens_on_Si": 0.12, "share_of_its_oxygens_on_Hf": 0.73}}, "Si_O_Si_bridges": 45, "oxygens_on_one_Si": 6, "O_O_bonds": 0}, "structure_from_the_learned_potentials": {"cell_angstrom": [10.5, 10.5, 30.0], "elements": "O Si O O Si Si O O O O O Si O Si O Si O O Si O O O O Si Si O Si O Si O Si O O O Si Si O O Si O O O Si O Si O Si Si Si O O O Si Si O O O Si O O O O O O O Si O O O O O O O O O Hf Hf O O O O O O O O Hf O O O O O O O Hf O O O O O O Hf Hf O O O O Hf O Hf Hf O O O Hf Hf O O O O Hf O O O Hf O Hf O O O Hf Hf Hf O Hf O Hf O Hf Hf Hf Hf O O Hf O Tb O Tb O Tb P O O O O P O Tb O Tb O O O O O Tb", "tags": "1000001100100110001011011011110010101011100100010011000011100010000010102122111222221221122212122111122111111221111212211121222222222211112211111111111111111111111111", "positions_angstrom": [[8.395, 9.442, 9.914], [5.124, 1.172, 6.508], [5.323, 3.706, 8.846], [8.865, 1.651, 6.21], [7.66, 2.62, 6.729], [10.136, 1.412, 7.181], [5.669, 1.379, 12.935], [4.249, 0.41, 10.657], [8.237, 4.099, 6.477], [4.528, 6.225, 8.852], [0.519, 0.342, 12.785], [8.641, 9.618, 8.337], [7.549, 8.554, 5.486], [1.973, 10.095, 12.456], [1.729, 2.747, 12.28], [0.167, 6.698, 8.872], [8.772, 8.165, 7.635], [3.753, 8.69, 9.313], [3.126, 10.14, 9.718], [9.89, 0.076, 8.059], [8.653, 3.481, 10.422], [4.446, 3.486, 13.745], [0.75, 8.021, 8.075], [9.433, 6.806, 11.858], [0.301, 1.828, 12.168], [2.434, 0.303, 8.371], [7.287, 8.703, 10.835], [8.083, 7.692, 11.799], [2.007, 4.108, 11.24], [3.232, 4.117, 10.159], [5.025, 7.752, 8.896], [9.002, 6.321, 5.667], [6.356, 1.756, 10.515], [10.246, 2.674, 8.209], [5.936, 2.882, 13.539], [6.013, 2.256, 9.042], [1.062, 1.997, 15.46], [3.163, 4.462, 7.448], [10.074, 2.958, 9.797], [2.21, 5.344, 12.211], [6.459, 9.806, 11.67], [3.552, 1.296, 6.127], [1.809, 5.321, 7.146], [2.461, 8.644, 12.993], [9.44, 5.14, 6.695], [1.423, 5.681, 8.699], [2.34, 0.419, 6.761], [8.54, 3.775, 12.025], [8.935, 7.883, 6.027], [7.305, 10.165, 7.613], [1.962, 10.018, 10.833], [9.567, 2.722, 12.787], [4.047, 4.688, 8.84], [1.264, 8.144, 6.526], [5.156, 1.198, 8.145], [0.493, 4.634, 6.426], [6.23, 7.862, 9.957], [5.63, 0.681, 11.474], [10.459, 1.597, 10.596], [9.471, 5.82, 8.173], [0.996, 1.225, 6.356], [10.416, 8.448, 5.623], [9.061, 5.293, 12.254], [2.024, 6.709, 6.28], [6.22, 2.295, 6.017], [6.49, 9.203, 6.565], [7.465, 2.416, 8.334], [5.609, 8.139, 7.42], [10.261, 6.977, 10.448], [2.268, 9.375, 6.239], [0.622, 4.049, 10.386], [5.518, 10.246, 5.83], [4.349, 5.036, 24.464], [2.677, 7.398, 19.898], [6.833, 10.285, 22.697], [8.308, 3.285, 24.084], [4.656, 6.754, 20.26], [5.72, 5.189, 20.909], [6.351, 0.547, 18.561], [1.583, 3.282, 22.698], [4.351, 8.534, 24.461], [6.83, 3.286, 22.701], [9.556, 3.294, 22.496], [4.351, 1.535, 24.461], [8.456, 9.206, 19.379], [5.718, 5.036, 22.991], [4.308, 10.287, 22.504], [2.282, 10.256, 17.108], [4.124, 7.559, 15.222], [1.583, 6.782, 22.7], [1.909, 1.53, 24.511], [9.603, 1.537, 24.45], [5.628, 1.831, 20.873], [0.47, 5.032, 22.983], [8.602, 1.485, 19.948], [7.163, 8.536, 24.512], [1.908, 5.03, 24.513], [0.454, 1.571, 20.942], [9.604, 10.111, 16.682], [2.787, 3.753, 16.198], [2.986, 2.323, 14.622], [0.473, 8.531, 22.981], [4.305, 6.787, 22.506], [5.584, 8.502, 20.841], [4.451, 8.972, 18.19], [6.935, 3.035, 17.448], [9.797, 10.323, 20.422], [4.217, 5.828, 18.349], [2.219, 9.241, 19.036], [0.473, 1.531, 22.98], [7.164, 1.534, 24.511], [3.164, 0.52, 19.701], [0.473, 8.608, 20.753], [6.43, 9.096, 19.05], [3.631, 2.245, 20.584], [1.909, 8.533, 24.512], [2.912, 0.528, 13.437], [6.832, 6.785, 22.701], [1.586, 10.282, 22.695], [10.07, 3.136, 20.052], [0.789, 8.096, 18.064], [4.061, 1.073, 15.635], [9.602, 5.037, 24.457], [6.89, 2.36, 19.395], [9.603, 8.533, 24.452], [8.309, 6.783, 24.085], [4.303, 3.29, 22.506], [9.556, 6.786, 22.496], [7.161, 5.035, 24.514], [3.054, 3.281, 24.09], [8.309, 10.283, 24.081], [5.72, 1.534, 22.99], [9.559, 10.286, 22.496], [3.056, 10.281, 24.087], [1.275, 5.246, 18.034], [0.504, 0.843, 17.104], [0.09, 5.044, 20.737], [3.1, 4.271, 18.138], [3.055, 6.781, 24.09], [5.721, 8.535, 22.989], [0.734, 6.586, 19.478], [4.489, 2.755, 18.751], [8.184, 3.954, 19.815], [9.175, 8.34, 17.509], [10.232, 7.393, 13.203], [4.363, 0.761, 17.755], [8.701, 3.99, 15.927], [5.526, 6.922, 16.88], [7.021, 3.654, 12.584], [2.689, 6.622, 13.794], [0.055, 7.168, 14.744], [6.425, 5.088, 16.088], [0.608, 0.046, 18.962], [2.391, 3.624, 19.914], [6.391, 6.946, 19.099], [7.21, 3.78, 16.146], [7.155, 8.418, 17.186], [7.941, 5.984, 20.456], [1.189, 8.124, 15.091], [3.091, 9.479, 15.154], [6.676, 2.81, 15.008], [9.29, 6.691, 18.865], [0.725, 5.762, 14.801], [0.057, 2.646, 18.078], [9.36, 7.283, 15.659], [0.355, 4.062, 16.322]]}, "structure_after_r2SCAN": {"cell_angstrom": [10.5, 10.5, 30.0], "elements": "O Si O O Si Si O O O O O Si O Si O Si O O Si O O O O Si Si O Si O Si O Si O O O Si Si O O Si O O O Si O Si O Si Si Si O O O Si Si O O O Si O O O O O O O Si O O O O O O O O O Hf Hf O O O O O O O O Hf O O O O O O O Hf O O O O O O Hf Hf O O O O Hf O Hf Hf O O O Hf Hf O O O O Hf O O O Hf O Hf O O O Hf Hf Hf O Hf O Hf O Hf Hf Hf Hf O O Hf O Tb O Tb O Tb P O O O O P O Tb O Tb O O O O O Tb", "tags": "1000001100100110001011011011110010101011100100010011000011100010000010102122111222221221122212122111122111111221111212211121222222222211112211111111111111111111111111", "positions_angstrom": [[8.374, 9.457, 9.911], [5.124, 1.172, 6.508], [5.323, 3.706, 8.846], [8.865, 1.651, 6.21], [7.66, 2.62, 6.729], [10.136, 1.412, 7.181], [5.6, 1.406, 12.861], [4.205, 0.413, 10.625], [8.237, 4.099, 6.477], [4.528, 6.225, 8.852], [0.457, 0.324, 12.732], [8.641, 9.618, 8.337], [7.549, 8.554, 5.486], [1.91, 10.091, 12.359], [1.684, 2.753, 12.236], [0.167, 6.698, 8.872], [8.772, 8.165, 7.635], [3.753, 8.69, 9.313], [3.099, 10.125, 9.703], [9.89, 0.076, 8.059], [8.631, 3.521, 10.379], [4.397, 3.583, 13.522], [0.75, 8.021, 8.075], [9.414, 6.827, 11.822], [0.242, 1.826, 12.158], [2.434, 0.303, 8.371], [7.267, 8.711, 10.83], [8.046, 7.684, 11.783], [1.982, 4.1, 11.184], [3.221, 4.065, 10.121], [5.025, 7.752, 8.896], [9.002, 6.321, 5.667], [6.367, 1.705, 10.484], [10.246, 2.674, 8.209], [5.867, 2.928, 13.399], [6.013, 2.256, 9.042], [1.001, 2.098, 15.197], [3.163, 4.462, 7.448], [10.044, 2.962, 9.786], [2.178, 5.359, 12.101], [6.408, 9.791, 11.661], [3.552, 1.296, 6.127], [1.809, 5.321, 7.146], [2.471, 8.659, 12.86], [9.44, 5.14, 6.695], [1.423, 5.681, 8.699], [2.34, 0.419, 6.761], [8.512, 3.808, 11.984], [8.935, 7.883, 6.027], [7.305, 10.165, 7.613], [1.877, 10.012, 10.74], [9.515, 2.738, 12.751], [4.047, 4.688, 8.84], [1.264, 8.144, 6.526], [5.156, 1.198, 8.145], [0.493, 4.634, 6.426], [6.227, 7.858, 9.947], [5.586, 0.666, 11.439], [10.403, 1.601, 10.584], [9.471, 5.82, 8.173], [0.996, 1.225, 6.356], [10.416, 8.448, 5.623], [9.061, 5.315, 12.23], [2.024, 6.709, 6.28], [6.22, 2.295, 6.017], [6.49, 9.203, 6.565], [7.465, 2.416, 8.334], [5.609, 8.139, 7.42], [10.231, 6.998, 10.413], [2.268, 9.375, 6.239], [0.604, 4.045, 10.337], [5.518, 10.246, 5.83], [4.246, 5.08, 24.155], [2.641, 7.514, 19.595], [6.73, 10.329, 22.387], [8.205, 3.329, 23.774], [4.601, 6.818, 19.966], [5.635, 5.229, 20.593], [6.331, 0.651, 18.296], [1.48, 3.326, 22.388], [4.248, 8.578, 24.152], [6.727, 3.33, 22.392], [9.453, 3.338, 22.187], [4.248, 1.579, 24.152], [8.384, 9.318, 19.092], [5.615, 5.08, 22.682], [4.206, 10.331, 22.195], [2.239, 10.378, 16.792], [4.203, 7.599, 14.983], [1.48, 6.826, 22.391], [1.806, 1.574, 24.202], [9.5, 1.581, 24.14], [5.525, 1.874, 20.582], [0.367, 5.076, 22.674], [8.548, 1.564, 19.714], [7.06, 8.58, 24.203], [1.805, 5.074, 24.204], [0.409, 1.621, 20.634], [9.553, 10.198, 16.367], [2.743, 3.835, 15.95], [2.912, 2.414, 14.386], [0.37, 8.575, 22.671], [4.202, 6.831, 22.196], [5.505, 8.577, 20.526], [4.394, 9.119, 17.823], [6.871, 3.134, 17.244], [9.756, 10.389, 20.128], [4.17, 5.931, 18.056], [2.244, 9.327, 18.658], [0.37, 1.575, 22.67], [7.061, 1.578, 24.202], [3.093, 0.625, 19.373], [0.322, 8.609, 20.478], [6.372, 9.189, 18.743], [3.524, 2.333, 20.304], [1.806, 8.577, 24.202], [2.873, 0.562, 13.249], [6.729, 6.829, 22.392], [1.483, 10.327, 22.385], [10.016, 3.21, 19.796], [0.764, 8.175, 17.783], [4.051, 1.195, 15.352], [9.499, 5.081, 24.148], [6.846, 2.455, 19.189], [9.5, 8.578, 24.143], [8.206, 6.827, 23.775], [4.2, 3.334, 22.197], [9.453, 6.83, 22.186], [7.058, 5.079, 24.205], [2.951, 3.325, 23.781], [8.206, 10.328, 23.772], [5.618, 1.578, 22.68], [9.456, 10.33, 22.186], [2.953, 10.325, 23.778], [1.219, 5.355, 17.776], [0.442, 0.915, 16.828], [0.024, 5.123, 20.45], [3.024, 4.394, 17.878], [2.952, 6.825, 23.781], [5.618, 8.58, 22.68], [0.671, 6.724, 19.256], [4.414, 2.899, 18.514], [8.143, 4.045, 19.534], [9.145, 8.456, 17.275], [10.259, 7.485, 13.074], [4.352, 0.943, 17.476], [8.645, 3.994, 15.669], [5.565, 6.952, 16.604], [6.972, 3.7, 12.466], [2.717, 6.635, 13.695], [0.091, 7.232, 14.607], [6.398, 5.116, 15.77], [0.564, 0.074, 18.656], [2.279, 3.702, 19.62], [6.344, 7.037, 18.822], [7.162, 3.807, 15.915], [7.131, 8.506, 16.912], [7.898, 6.078, 20.198], [1.24, 8.156, 14.961], [3.203, 9.544, 14.966], [6.603, 2.785, 14.849], [9.245, 6.807, 18.6], [0.72, 5.816, 14.616], [-0.012, 2.694, 17.823], [9.37, 7.329, 15.482], [0.293, 4.13, 16.102]]}, "notes_on_the_results": {"known_limit": "Where our DFT code holds a lanthanide's 4f shell in the core, it uses pslibrary's PAW files with an added f projector. That projector was set by agreement with VASP, so a repeat in VASP isn't wholly independent. "}, "run_times": ["melt and quench of 2 cells with the learned potential PET-MAD, 64 runs (166 atoms): 2,420 to 5,360 s each on 4 vCPUs (AMD EPYC, Intel Xeon).", "r²SCAN relaxation in our DFT code, 128 runs (166 atoms): 146 to 1,028 s each on 16 vCPUs (AMD EPYC, Intel Xeon).", "HSE06 single point in our DFT code, 4 runs (166 atoms): 544 to 955 s each on 16 vCPUs (AMD EPYC, Intel Xeon)."]}